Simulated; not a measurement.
{"formula": "HfTe5", "space_group": "Cm", "property": "second-order optical susceptibility", "method": {"name": "r²SCAN perturbation theory to third order, for the electrons at low frequency with the ions held, on the structure from r²SCAN+rVV10", "program": "The DFT code, with our own scripts for the figures over directions", "known_error": "The error of these figures isn't known, since our tests against measurement counted no such run."}, "notes": ["The response has local fields but no excitons, and keeps r²SCAN's own gap, which is about 0.5 eV on its k-mesh, though a mesh can miss the band edges.", "If spin–orbit coupling, which this response leaves out, makes the real gap narrower than r²SCAN's is without it, the electrons' response is probably larger, and if it closes or inverts the gap these values don't hold.", "The remaining notes are on the crystal's structure and ground state.", "With spin–orbit coupling a gap in r²SCAN+rVV10 is usually too narrow, so it needn't be nearer the real one than the gap without."], "caution": "Some of these results are doubtful; see the notes after them.", "values": {"powder_d_pm_per_V": null, "largest_d_with_pump_and_harmonic_polarised_alike_pm_per_V": null}, "structure": {"cell": {"a": 13.874, "b": 3.976, "c": 8.917, "beta": 127.69}, "sites": [["Hf", "2a", 0, 0, 0], ["Te", "2a", 0.0571, 0, 0.7318], ["Te", "2a", 0.3647, 0, 0.6854], ["Te", "2a", 0.5145, 0, 0.259], ["Te", "2a", 0.695, 0, 0.1925], ["Te", "2a", 0.7539, 0, 0.9136]], "relaxed_in": "r²SCAN+rVV10", "starting_structure": "a calculated one from the Alexandria database"}, "ground_state": {"method": "r²SCAN+rVV10", "program": "dft", "energy_above_hull_meV_per_atom": 40, "magnetic_order": "none"}, "notes_on_the_results": {"notes": ["This run failed a check, so its figures are only in these notes, as calculated, and aren't given as values. In r²SCAN+rVV10 the least direct gap is only 0.68 eV, under our limit of 0.7 eV, below which a response of third order depends strongly on the gap, and may not be converged.", "d = χ⁽²⁾/2 in pm/V, with x along a, y along b and z normal to both: d₁₁ = +1161, d₃₁ = +101, d₁₃ = +70.6, d₃₂ = −58.7, d₁₂ = +40.1, d₃₃ = −10.8, and symmetry gives the rest.", "Kurtz and Perry's root mean square over orientations, as for a powder, is 517 pm/V. With the pump and its harmonic polarised alike, d reaches 1175 pm/V, at θ = 84° from z and φ = 0° from x.", "The electrons' refractive index at low frequency is 2.733 for light polarised at θ = 2° from z and φ = 180° from x; 5.326 along b; 5.530 at θ = 88° from z and φ = 0° from x (x lies along a, and z is normal to a and b). Miller's ratio, the powder's d over the cube of the mean susceptibility of 21.1, is 0.055 pm/V. The run bounds its own numerical error at 5.48 pm/V in an entry of d.", "The remaining notes are on the crystal's structure and ground state.", "The crystal lies 40 meV per atom above another structure of this formula, a measured one (COD 1527386) in space group Cmcm.", "In r²SCAN+rVV10, a gap as narrow as this crystal's is often half the real one, or less."]}, "run_times": {"this_property": ["r²SCAN DFPT Raman tensors and χ⁽²⁾ with their ground state (6 atoms, 108 k-points, 605-point k-mesh for the density and further k-points of its own for the field's response): 26 min on 16 vCPUs (AMD EPYC)."]}}